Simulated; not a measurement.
{"formula": "K3Ce3GeS8", "space_group": "R-3m", "property": "plasma frequency and Fermi velocity", "method": {"name": "r²SCAN+rVV10", "program": "The DFT code and BoltzTraP2 26.3.1", "known_error": "In our tests on 28 metals, its plasma frequencies missed the measured ones by 13% in the median and were mostly too high, most of all in the magnets Fe and FeSn, at 1.7 and 2.6 times the measured."}, "notes": ["BoltzTraP2 interpolated the bands from 189 irreducible k-points. The sums over the Fermi surface are at 300 K, without spin–orbit coupling. The plasma frequency is Drude's, unscreened. All electrons are taken to have one mean free path λ, which isn't calculated. Correlations that make electrons heavier are left out.", "These are the figures of the magnetic order that is given, and can change much with that order.", "Where Ce's 4f states lie at the Fermi level, their correlation can make the real velocity and plasma frequency far lower.", "The remaining notes are on the crystal's structure and ground state.", "r²SCAN leaves the 4f electron of trivalent Ce at the Fermi level, which can make an insulator a metal. A partly filled 4f shell has several states in r²SCAN, and a calculation can end in one that is up to 0.1 eV per atom above the lowest.", "r²SCAN+rVV10 can give a metal moments that are too large, or that the real one lacks, and can choose the wrong order."], "caution": "Some of these results are doubtful; see the notes after them.", "values": {"plasma_frequency_eV": 0.16, "rms_fermi_velocity_1e5_m_per_s": 0.15, "resistivity_times_mean_free_path_1e-16_ohm_m2": 325, "lowest_plasma_frequency_eV": 0.02, "highest_plasma_frequency_eV": 0.2, "resistivity_times_mean_free_path_along_best_axis_1e-16_ohm_m2": 219, "resistivity_times_mean_free_path_along_worst_axis_1e-16_ohm_m2": null, "spin_polarisation_of_current_percent": 99}, "structure": {"cell": {"a": 8.16, "c": 21.743}, "sites": [["K", "9d", 0.5, 0, 0.5], ["Ce", "9e", 0.5, 0, 0], ["Ge", "3a", 0, 0, 0], ["S", "6c", 0, 0, 0.2634], ["S", "18h", 0.1654, 0.8346, 0.0647]], "relaxed_in": "r²SCAN+rVV10", "starting_structure": "a calculated one from the Alexandria database"}, "ground_state": {"method": "r²SCAN+rVV10", "program": "dft", "energy_above_hull_meV_per_atom": 115, "magnetic_order": "ferromagnetic", "kind_of_order_is_decided_in_this_method": false}, "notes_on_the_results": {"notes": ["The plasma frequency is 0.20 eV in the ab plane and 0.02 along c, with a root mean square of 0.16.", "The resistivity times λ is 219 × 10⁻¹⁶ Ω m² in the ab plane and 8900 along c, with a harmonic mean of 325. A product of over 999 isn't given as a value, since it is only rough, and the k-mesh's noise can make it far too low.", "The mean plasma frequency is 0.16 eV for the majority spin and 0.01 eV for the minority spin, which add in squares. In these sums the two spins have 1.22 and 0.00 states per eV and atom. With one relaxation time, the current's spin polarisation is 99%, in favour of the majority spin.", "A plasma frequency under 0.2 eV may be mostly the k-mesh's noise.", "The remaining notes are on the crystal's structure and ground state.", "The magnetic order is undecided, since the lowest states are too close to rank with confidence.", "The ground state's Fermi level lies less than 0.1 eV below a gap of about 0.4 eV, with 2 holes between them for every 15 atoms."]}, "run_times": {"this_property": ["r²SCAN+rVV10 single point with band energies, 5 runs (15 atoms, 6×6×6 k-mesh, spin-polarised): from 20 s (bands at 189 k-points) to 2.1 min (bands at 320 k-points) on 16 vCPUs, summing to 4.4 min.", "BoltzTraP2, band interpolation and Boltzmann transport, 3 runs (15 atoms, 8 bands): from 2 s (189 irreducible k-points) to 4 s (65 irreducible k-points) on 4 vCPUs (AMD EPYC), summing to 10 s.", "Together these used 71 vCPU-minutes."]}}